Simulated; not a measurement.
{"formula": "CaCoN", "space_group": "P4_2/mmc", "property": "surface energy and band edges", "of": {"face": "(1 0 0)", "terminations": ["Co2N, with Ca2N at 1.78 Å beneath it as cut", "Ca2N, with Co2N at 1.78 Å beneath it as cut"]}, "method": {"name": "r²SCAN on a slab, with HSE06 for the band edges that are marked so", "program": "dft", "known_error": "Magnets with a gap are untested, and on ten faces of other crystals ionisation energies were on average 0.8 eV too low in r²SCAN and 0.4 eV off in HSE06, and up to 1.7 and 1.1 too low."}, "notes": ["Those differ slightly, which adds to the error of any difference between the runs, and can by itself fail a check.", "The slab was started in the crystal's magnetic order, and no other was tried at the face.", "The moments are sizes, for each element's outermost atoms, however deep those lie. Each is within a sphere whose radius is about 0.4 of its atom's shortest bond, so a change in that bond at the face changes the value by that alone.", "The slab's two sides differ, so its energy and stress are their means, and any pair of numbers is in the order of the terminations.", "The slab's atoms weren't shaken in DFT, so any distortion that orders the orbitals at the face may have been missed. In our tests with a U on six faces whose ions have a choice of orbitals, shaking lowered two surface energies, by 12 and 23%.", "The slab is bare and stoichiometric. A learned potential (PET-OMat) chose its cut and starting positions, from which r²SCAN relaxed it, with its middle held. A reconstruction may have been missed.", "The remaining notes are on the crystal's structure and ground state.", "r²SCAN can choose the wrong magnetic order, or give one to a crystal that really has none."], "caution": "Some of these results are doubtful; see the notes after them.", "values": {"mean_surface_energy_J_per_m2": 1.51, "ionisation_energy_eV": [4.5, 3.0], "electron_affinity_eV": [4.31, 2.81], "ionisation_energy_hse06_eV": [4.82, 3.49], "electron_affinity_hse06_eV": [4.08, 2.75], "mean_tensile_surface_stress_averaged_over_directions_N_per_m": 1.4, "outer_atoms_move_out_from_slab_middle_A": [{"Co": {"least": -0.23, "greatest": 0.26}, "N": {"least": 0.11, "greatest": 0.27}}, {"Ca": 0.02, "N": -0.03}], "moment_within_spheres_of_topmost_atoms_μB": [{"Co": {"least": 1.3, "greatest": 1.95}}, {"Co": 1.43}], "their_moment_within_spheres_in_the_crystal_μB": [{"Co": 1.4}, {"Co": 1.4}]}, "structure": {"cell": {"a": 3.553, "c": 7.074}, "sites": [["Ca", "2e", 0, 0, 0.25], ["Co", "2b", 0.5, 0.5, 0], ["N", "2c", 0, 0.5, 0]], "relaxed_in": "r²SCAN", "starting_structure": "a calculated one, made by putting other elements into a structure from the Materials Project or the Crystallography Open Database and relaxing it with the learned potential PET-OMat", "slab": {"atoms": 60, "thickness_A": 17.8, "surface_cell": {"a": 7.11, "b": 7.07, "gamma": 90.0}}}, "ground_state": {"method": "r²SCAN", "program": "dft", "energy_above_hull_meV_per_atom": 0, "magnetic_order": "antiferromagnetic"}, "notes_on_the_results": {"notes": ["Relaxing forms new Co–N bonds of 1.90 Å in place of severed ones.", "It moves N atoms by up to 1.6 Å, so the values are of a face that has rearranged, and may no longer end as it was cut.", "The crystal itself has a stress across the face that comes to 0.5 N/m, so the surface stress may be off by about as much.", "The cut breaks 8.0 Ca–N (2.51 Å) and 4.0 Co–N (1.78 Å) bonds per nm², besides 31.8 Ca–Co (3.07 Å) contacts, for the two new faces together.", "The remaining notes are on the crystal's structure and ground state.", "Calculated moments can open a gap as narrow as this crystal's in one that is really a metal, as r²SCAN's do in TaSe₂, though a real gap may also be wider."]}, "run_times": {"this_property": ["The learned potential PET-OMat, first guess at the structure, which DFT may not use (12 atoms): 15 s on 4 vCPUs (AMD EPYC).", "The learned potential PET-OMat, screening and relaxations of candidate slabs, 3 runs (at most 96 atoms): from 2.0 min (1 face) to 7.0 min (12 faces) on 16 vCPUs (AMD EPYC), summing to 11 min.", "r²SCAN relaxation in a fixed cell (24 atoms, 25 k-points, spin-polarised, cell with vacuum, 6 steps): 98 s on 4 vCPUs (Intel Xeon 6975P-C).", "r²SCAN relaxation in a fixed cell, 7 runs (spin-polarised, cell with vacuum): from 66 s (36 atoms, 25 k-points, 2 steps) to 20 min (144 atoms, 6 k-points, 6 steps) on 16 vCPUs, summing to 56 min.", "r²SCAN relaxation in a fixed cell (36 atoms, 16 k-points, spin-polarised, cell with vacuum, 6 steps): 13 s on one H100 GPU.", "r²SCAN single point, 6 runs (spin-polarised): from 22 s (12 atoms, 180 k-points) to 3.4 min (24 atoms, 132 k-points) on 4 vCPUs, summing to 8.6 min.", "r²SCAN single point, 13 runs (spin-polarised): from 55 s (12 atoms, 1,216 k-points) to 32 min (144 atoms, 12 k-points, cell with vacuum) on 16 vCPUs, summing to 95 min.", "r²SCAN single point (36 atoms, 16 k-points, spin-polarised, cell with vacuum): 8 s on one H100 GPU.", "r²SCAN single point with band energies, 3 runs (spin-polarised, cell with vacuum): from 2.1 min (36 atoms, 36 k-points, bands at 28 k-points) to 38 min (144 atoms, 12 k-points, bands at 17 k-points) on 16 vCPUs (AMD EPYC), summing to 47 min.", "r²SCAN single point with band energies, 2 runs (12 atoms, bands at 1 k-point, spin-polarised): 8 s (32 k-points) and 10 s (108 k-points) on 4 vCPUs (AMD EPYC).", "HSE06 single point with band energies, 2 runs (12 atoms, 32 k-points, bands at 3 k-points, spin-polarised): 23 to 24 s each on 16 vCPUs (AMD EPYC).", "PBEsol+U single point, 2 runs (12 atoms, 18 k-points, spin-polarised): 5 to 6 s each on 4 vCPUs (AMD EPYC).", "PBEsol+U search for the lowest filling of the orbitals (12 atoms, 18 k-points, spin-polarised, light settings): 12 s on 4 vCPUs (AMD EPYC).", "HSE06 single point with band energies (12 atoms, 32 k-points, bands at 3 k-points, spin-polarised): 74 s on 16 vCPUs (AMD EPYC).", "HSE06 single point, 2 runs (spin-polarised, cell with vacuum): 3.9 min (24 atoms, 16 k-points) and 7.5 min (36 atoms, 9 k-points) on 16 vCPUs (AMD EPYC).", "HSE06 single point (96 atoms, 4 k-points, spin-polarised, cell with vacuum): 13 min on 32 vCPUs (Intel Xeon).", "r²SCAN single point (60 atoms, 16 k-points, spin-polarised, cell with vacuum): 45 min on 32 vCPUs (Intel Xeon).", "r²SCAN single point (60 atoms, 64 k-points, spin-polarised, cell with vacuum): 71 min on 16 vCPUs (AMD EPYC).", "HSE06 single point, with its SCF unconverged (48 atoms, 9 k-points, spin-polarised, cell with vacuum): 9.8 min on 16 vCPUs (AMD EPYC).", "HSE06 single point, unfinished (48 atoms, 9 k-points, spin-polarised, cell with vacuum): 5.0 h on 16 vCPUs (AMD EPYC).", "Together these used 193 vCPU-hours and 20 s of an H100.", "These runs were for 4 cuts of its faces together."]}}